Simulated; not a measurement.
{"series": "A molecule parts over two of the surface's atoms (the etchant: HCl; the surface: GaAs(110), with one OH on each top Ga and one H on each top As; the atoms to which its halves are drawn: Ga and AsH)", "what_changes": "the proton's relay", "about": "These values are gathered from the members' own records, and the series may have further members that aren't given here. A pair of members is compared in the methods that have both. The methods disagree on it if two put it in opposite orders, each by more than any stated margin, and it's otherwise too close to tell if one is within that margin. Signs are counted likewise. A percentage is null where the mean size is within the margin. Agreement between methods doesn't show that they're right.", "quantities": [{"quantity": "the reaction energy, in eV", "methods_and_checks": ["Plane-wave PAW DFT on slabs in the DFT code, with no zero-point terms. A learned potential proposed the structures, r²SCAN+rVV10 converged them, and any other method is a single point on those. This sort of step hasn't been checked against measurements. Where 17 saddles from the same search were set against experiments, mostly for small molecules on silicon and metals, r²SCAN+rVV10's energy from the gas was off by 0.38 eV on average (70% of their mean size), and too low in 16. RPBE has no dispersion term, so can put a state that dispersion binds, as it does a large adsorbed molecule, far too high. The methods' agreement is therefore also counted without it. A relay comes back unchanged, so it can't change this energy. Any differences here only show which forms of the surface and the product each case's search found."], "members": [{"member": "H₂O", "note": "It's to the lowest product found. The first search's product gives -0.19 eV in r²SCAN+rVV10. The lowest product also has Ga51–O61 formed, which its energy includes.", "r²SCAN+rVV10": -0.24, "HSE06-D3(BJ)": -0.11, "rev-vdW-DF2": -0.1, "RPBE": 0.67, "ωB97M-V": -0.17}, {"member": "none", "note": "It ends as Cl (on 1 Ga) + *AsH–H. It's to the lowest product found. The first search's product gives -0.19 eV in r²SCAN+rVV10. The lowest product also has Ga51–O61 formed, and Ga49–As55 parted, which its energy includes. The lowest product found is another form of Cl (on 1 Ga) + *AsH–H.", "r²SCAN+rVV10": -0.24, "HSE06-D3(BJ)": -0.11, "rev-vdW-DF2": -0.1, "RPBE": 0.68, "ωB97M-V": -0.17}], "agreement": {"margin": 0.03, "all methods but RPBE": {"on_each_member's_sign": {"agree": 2, "disagree": 0}, "on_each_pair's_order": {"agree": 0, "disagree": 0, "too_close_to_tell": 1}}, "all methods": {"on_each_member's_sign": {"agree": 0, "disagree": 2}, "on_each_pair's_order": {"agree": 0, "disagree": 0, "too_close_to_tell": 1}}, "HSE06-D3(BJ) against r²SCAN+rVV10": {"on_each_member's_sign": {"agree": 2, "disagree": 0}, "on_each_pair's_order": {"agree": 0, "disagree": 0, "too_close_to_tell": 1}, "mean_difference": 0.13, "mean_absolute_difference_as_percent_of_the_mean_size": 54.2, "mean_absolute_difference_in_changes_between_members_as_percent_of_their_mean_size": null}, "rev-vdW-DF2 against r²SCAN+rVV10": {"on_each_member's_sign": {"agree": 2, "disagree": 0}, "on_each_pair's_order": {"agree": 0, "disagree": 0, "too_close_to_tell": 1}, "mean_difference": 0.14, "mean_absolute_difference_as_percent_of_the_mean_size": 58.3, "mean_absolute_difference_in_changes_between_members_as_percent_of_their_mean_size": null}, "ωB97M-V against r²SCAN+rVV10": {"on_each_member's_sign": {"agree": 2, "disagree": 0}, "on_each_pair's_order": {"agree": 0, "disagree": 0, "too_close_to_tell": 1}, "mean_difference": 0.07, "mean_absolute_difference_as_percent_of_the_mean_size": 29.2, "mean_absolute_difference_in_changes_between_members_as_percent_of_their_mean_size": null}, "RPBE against r²SCAN+rVV10": {"on_each_member's_sign": {"agree": 0, "disagree": 2}, "on_each_pair's_order": {"agree": 0, "disagree": 0, "too_close_to_tell": 1}, "mean_difference": 0.915, "mean_absolute_difference_as_percent_of_the_mean_size": 381.2, "mean_absolute_difference_in_changes_between_members_as_percent_of_their_mean_size": null}}}]}